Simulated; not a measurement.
{"formula": "CeAcSbO2", "space_group": "I4mm", "property": "Mössbauer parameters", "of": {"nucleus": "121Sb"}, "method": {"name": "r²SCAN", "program": "dft", "known_error": "In our tests its isomer shifts missed 16 measured ones by 0.5 mm/s on average, and its quadrupole couplings missed 83 measured ones of various elements, three of them Sb's, by 10% in the median."}, "notes": ["The parameters are for atoms at rest. Velocities are for the γ ray of 37.13 keV. The coupling is eQVzz, for the ground level's tabulated quadrupole moment Q of −543 mb (Stone, IAEA, INDC(NDS)-0833, 2021).", "The hyperfine field rests on the calculated magnetic order, leaves out its orbital and dipolar parts, and isn't given as a value. At Sb in Pd₂MnSb it was 15% too large (Phys. Rev. C 13, OSTI 7362589).", "The isomer shift is against InSb, from the density at the nucleus by a straight line that is fitted to the measured shifts of 16 sites. In our tests that line put InSb itself at +0.47 mm/s, and not at zero. How well it ranks similar crystals hasn't been tested.", "Spin–orbit coupling is left out, which can move the gradients at and beside Ce and Sb. In our tests it moved some heavy elements' by next to nothing, and Bi's in Bi₂Se₃ by over half.", "The gradients are those of the magnetic state, whose order, uneven filling of the orbitals or slight distortion can give a site a gradient or an asymmetry that the structure's symmetry forbids.", "The remaining notes are on the crystal's structure and ground state.", "r²SCAN leaves the 4f electron of trivalent Ce at the Fermi level, which can make an insulator a metal. A partly filled 4f shell has several states in r²SCAN, and a calculation can end in one that is up to 0.1 eV per atom above the lowest.", "Without a U, r²SCAN can turn an insulating oxide or halide with moments into a metal.", "r²SCAN can give a metal moments that are too large, or that the real one lacks, and can choose the wrong order."], "caution": "Some of these results are doubtful; see the notes after them.", "structure": {"cell": {"a": 4.083, "c": 13.68}, "sites": [["Ce", "2a", 0, 0, 0], ["Ac", "2a", 0, 0, 0.3162], ["Sb", "2a", 0, 0, 0.6525], ["O", "4b", 0, 0.5, 0.4179]], "relaxed_in": "r²SCAN", "starting_structure": "a calculated one from the Alexandria database"}, "values": {"sites": {"Sb": {"isomer_shift_mm_per_s": 0.14, "quadrupole_coupling_mm_per_s": 9.3, "Vzz_1e21_V_per_m2": -21.2, "asymmetry": 0.22, "Vzz_axis": "along c", "contact_hyperfine_field_T": null}}}, "ground_state": {"method": "r²SCAN", "program": "dft", "energy_above_hull_meV_per_atom": 9, "magnetic_order": "antiferromagnetic"}, "notes_on_the_results": {"notes": ["At Sb, a coarser mesh of k-points changes the quadrupole coupling by 0.60 mm/s.", "At Sb the calculation gives a contact hyperfine field of size 0.1 T.", "By Löwdin's projections, Sb's valence shell holds 1.60 s and 3.74 p electrons, of which the p orbital along the axis of Vzz holds 1.36 electrons, and the two across it 1.19 each on average. These counts move charge from anions to cations, so they compare only between sites with like neighbours, and to about 0.03 electron. In our tests an imbalance of under 0.2 electron followed the gradient poorly. In a few test crystals an s electron was worth about −19 mm/s of shift, and a p electron +1.", "The remaining notes are on the crystal's structure and ground state.", "In its magnetic order, a distortion strains the crystal by up to 0.4%, which is averaged out in the structure that is given."]}, "run_times": {"this_property": ["r²SCAN single point with electric field gradients, 2 runs (10 atoms, spin-polarised): 3.1 min (1,800 k-points) and 4.7 min (972 k-points) on 16 vCPUs.", "r²SCAN single point (10 atoms, 400 k-points, spin-polarised): 2.8 min on 16 vCPUs (Intel Xeon).", "Together these used 2.8 vCPU-hours."]}}